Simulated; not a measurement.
{"formula": "NiGe14Si17", "space_group": "Pm", "property": "relaxed structure and formation energy", "method": {"name": "r²SCAN", "program": "dft", "known_error": "On alloys and other crystals with few anions or none in our tests, it missed measured formation enthalpies by 0.05 eV per atom and volumes by 1.5% on average. Its competing phases and elements may have used any of our builds. Put on one zero, their energies agreed within 0.13 meV per atom in nine of ten, but about one magnetic run in fifty ended in another state."}, "notes": ["A learned potential took the relaxation's first steps, and DFT finished it. No distortion of lower symmetry was looked for, except any that an order of spins or orbitals brings, so the crystal may be unstable against one.", "The hull is built from a list of measured and predicted phases of these elements, in the same method. Most of those were relaxed by a learned potential and then loosely by DFT, which in a few left the potential's cell as it was.", "In our tests the cohesive energies of 22 transition metals missed by 0.4 eV per atom on average, and a compound carries its elements' errors in proportion.", "The states at the Fermi level are averaged over about 0.1 eV.", "A label such as Ge1 counts that element's sites, in the structure's order.", "The formation energy is relative to ferromagnetic fcc Ni, diamond Ge and diamond Si.", "Our list of phases has no other structure of this formula, so none was compared."], "values": {"formation_energy_eV_per_atom": 0.046, "energy_above_hull_meV_per_atom": 79, "cohesive_energy_eV_per_atom": 4.28, "band_gap_eV": 0.0, "states_at_fermi_level_per_eV_per_atom": 0.07, "unenhanced_sommerfeld_coefficient_mJ_per_K2_per_mol_of_atoms": 0.16, "density_g_per_cm3": 3.85, "volume_Å3_per_atom": 20.94, "magnetic_order": "none", "dimensions_of_bonding": 3, "is_polar": true, "nearest_neighbours_Å": {"Ni–Si": 2.2, "Ni–Ge": 2.28, "Si–Si": 2.34, "Ge–Si": 2.38}, "neighbours": {"Ni": "2 Si at 2.20 and 2.22 Å and 2 Ge at 2.28 Å", "Ge1, Ge7, Ge8, Ge9 and Ge13": "3 Si at 2.38 to 2.41 Å and 1 Ge at 2.44 to 2.46 Å", "Ge2, Ge10, Ge11 and Ge12": "1 Si at 2.38 to 2.40 Å and 3 Ge at 2.43 to 2.46 Å", "Ge3, Ge4 and Ge14": "2 Si at 2.39 to 2.46 Å and 2 Ge at 2.43 to 2.44 Å", "Ge5": "4 Si (2 at 2.40, 1 at 2.43 and 1 at 2.44 Å) [tetrahedron]", "Ge6": "2 Ni at 2.28 Å, 1 Si at 2.40 Å and 1 Ge at 2.46 Å", "Si1, Si2, Si10, Si11, Si14, Si15 and Si16": "3 Si at 2.34 to 2.38 Å and 1 Ge at 2.40 to 2.43 Å", "Si3": "4 Si (2 at 2.37 and 2 at 2.38 Å) [tetrahedron]", "Si4": "1 Ni at 2.20 Å, 2 Si at 2.37 Å and 1 Ge at 2.46 Å", "Si5, Si7, Si9, Si12 and Si13": "1 Si at 2.34 to 2.36 Å and 3 Ge at 2.38 to 2.42 Å", "Si6": "1 Ni at 2.22 Å and 3 Ge (2 at 2.39 and 1 at 2.44 Å)", "Si8 and Si17": "2 Si at 2.36 to 2.37 Å and 2 Ge at 2.38 to 2.40 Å"}, "shortest_distances_of_other_pairs_Å": {"Ni–Ni": 3.91}, "lowest_mixture_of_other_formulas": [{"formula": "Si", "share_of_atoms": 0.469}, {"formula": "Ge", "share_of_atoms": 0.438}, {"formula": "NiSi2", "space_group": "Fm-3m", "share_of_atoms": 0.094, "formation_energy_eV_per_atom": -0.351, "structure_is_from": "the Materials Project"}], "energy_above_that_mixture_meV_per_atom": 79}, "structure": {"cell": {"a": 5.535, "b": 3.911, "c": 30.951, "beta": 90.44}, "sites": [["Ni", "1a", 0.0075, 0, 0.0032], ["Ge", "1a", -0.0068, 0, 0.3749], ["Ge", "1a", 0.7407, 0, 0.3093], ["Ge", "1a", 0.7518, 0, 0.5641], ["Ge", "1a", 1.0034, 0, 0.881], ["Ge", "1a", 0.9814, 0, 0.1193], ["Ge", "1b", 0.2135, 0.5, 0.9959], ["Ge", "1b", 0.2279, 0.5, 0.2454], ["Ge", "1b", 0.2381, 0.5, 0.4986], ["Ge", "1b", 0.2489, 0.5, 0.7504], ["Ge", "1b", 0.2659, 0.5, 0.8788], ["Ge", "1b", 0.4804, 0.5, 0.3106], ["Ge", "1b", 0.4897, 0.5, 0.564], ["Ge", "1b", 0.4808, 0.5, 0.0598], ["Ge", "1b", 0.5124, 0.5, 0.814], ["Si", "1a", 0.7255, 0, 0.1828], ["Si", "1a", 0.7363, 0, 0.4374], ["Si", "1a", 0.7478, 0, 0.6894], ["Si", "1a", 0.7604, 0, 0.947], ["Si", "1a", 0.7621, 0, 0.8153], ["Si", "1a", 0.7284, 0, 0.0544], ["Si", "1a", 0.9778, 0, 0.2446], ["Si", "1a", 0.9978, 0, 0.752], ["Si", "1a", 0.9875, 0, 0.4992], ["Si", "1a", 1.002, 0, 0.6281], ["Si", "1b", 0.2447, 0.5, 0.6276], ["Si", "1b", 0.2314, 0.5, 0.1222], ["Si", "1b", 0.2433, 0.5, 0.3749], ["Si", "1b", 0.484, 0.5, 0.1832], ["Si", "1b", 0.5043, 0.5, 0.6881], ["Si", "1b", 0.4949, 0.5, 0.4364], ["Si", "1b", 0.5189, 0.5, 0.9413]], "relaxed_in": "r²SCAN", "before_relaxation": {"source": "a calculated one from the Open Quantum Materials Database", "space_group": "Pm", "cell": {"a": 5.564, "b": 3.943, "c": 31.31, "beta": 90.09}, "sites": [["Ni", "1a", 0, 0, 0], ["Ge", "1a", 0.0009, 0, 0.3767], ["Ge", "1a", 0.7492, 0, 0.3114], ["Ge", "1a", 0.7518, 0, 0.5634], ["Ge", "1a", 0.9861, 0, 0.8779], ["Ge", "1a", 0.9966, 0, 0.1225], ["Ge", "1b", 0.2125, 0.5, 0.9992], ["Ge", "1b", 0.237, 0.5, 0.2477], ["Ge", "1b", 0.2381, 0.5, 0.4985], ["Ge", "1b", 0.2382, 0.5, 0.7479], ["Ge", "1b", 0.2529, 0.5, 0.8775], ["Ge", "1b", 0.4888, 0.5, 0.3129], ["Ge", "1b", 0.4888, 0.5, 0.5637], ["Ge", "1b", 0.4993, 0.5, 0.0612], ["Ge", "1b", 0.5008, 0.5, 0.812], ["Si", "1a", 0.7377, 0, 0.1861], ["Si", "1a", 0.7386, 0, 0.4384], ["Si", "1a", 0.741, 0, 0.6872], ["Si", "1a", 0.7434, 0, 0.944], ["Si", "1a", 0.7509, 0, 0.8119], ["Si", "1a", 0.7537, 0, 0.0564], ["Si", "1a", 0.9873, 0, 0.2472], ["Si", "1a", 0.9866, 0, 0.7492], ["Si", "1a", 0.9886, 0, 0.4992], ["Si", "1a", 0.9999, 0, 0.627], ["Si", "1b", 0.2401, 0.5, 0.6266], ["Si", "1b", 0.25, 0.5, 0.1243], ["Si", "1b", 0.2497, 0.5, 0.3765], ["Si", "1b", 0.4976, 0.5, 0.1856], ["Si", "1b", 0.4993, 0.5, 0.6861], ["Si", "1b", 0.5, 0.5, 0.437], ["Si", "1b", 0.5024, 0.5, 0.9405]]}}, "notes_on_the_results": {"notes": ["No lower state came from starting with parallel or opposed spins. The first, coarse run had moments, which died in the relaxation."]}, "run_times": {"relaxation_and_ground_state": ["The learned potential PET-OMat, first guess at the structure, which DFT may not use (32 atoms): 10 s on 4 vCPUs (AMD EPYC).", "r²SCAN single point, 14 runs: from 12 s (32 atoms, 60 k-points, light settings) to 91 s (64 atoms, 60 k-points, spin-polarised, light settings) on 16 vCPUs, summing to 9.7 min.", "r²SCAN relaxation, 2 runs (32 atoms, 60 k-points, spin-polarised, 11 steps): 2.2 to 3.2 min each on 16 vCPUs.", "r²SCAN single point with band energies (32 atoms, 60 k-points, bands at 129 k-points): 92 s on 16 vCPUs (AMD EPYC).", "Together these used 4.5 vCPU-hours."]}}